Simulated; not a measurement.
{"formula": "C8H24As6BiN2RbS12", "space_group": "R-3", "property": "lattice thermal conductivity", "of": {"temperature_K": 600}, "method": {"name": "the phonons' Boltzmann equation with three-phonon, four-phonon and isotope scattering, and wave-like tunnelling between branches, on forces from r²SCAN+rVV10", "program": "The DFT code, phono3py 4.13 and FourPhonon 1.3, with our own scripts for the force constants", "known_error": "In our tests near 300 K, some in PBEsol, crystals that were too anharmonic for this method or had imaginary modes came out at 0.3 to 4 times the measured value."}, "notes": ["The crystal is taken as perfectly ordered, and any mixing of its elements on one kind of site, as in a solid solution, would usually lower the conductivity, and greatly if their masses differ widely.", "An element's sites are numbered in the order in which the structure lists them.", "Wavevectors q are in the reciprocal axes of the conventional cell.", "The vibrations are calculated without spin–orbit coupling, which can shift them with such heavy atoms.", "The remaining notes are on the crystal's structure and ground state.", "Without spin–orbit coupling, the gap in r²SCAN+rVV10 of a compound of Pb, Bi or Po can be far wider than the real one, as it is in PbTe and Bi₂Te₃.", "With spin–orbit coupling a gap in r²SCAN+rVV10 is usually too narrow, so it needn't be nearer the real one than the gap without."], "caution": "Some of these results are doubtful; see the notes after them.", "structure": {"cell": {"a": 9.759, "c": 27.915}, "sites": [["Rb", "3a", 0, 0, 0], ["Bi", "3b", 0, 0, 0.5], ["C", "6c", 0, 0, 0.2565], ["C", "18f", 0.0317, 0.1574, 0.672], ["As", "18f", 0.0467, 0.2174, 0.1395], ["N", "6c", 0, 0, 0.3101], ["H", "18f", 0.0212, 0.1149, 0.2442], ["H", "18f", 0.021, 0.153, 0.6332], ["H", "18f", 0.0522, 0.8154, 0.3108], ["H", "18f", 0.088, 0.5725, 0.3495], ["S", "18f", 0.0202, 0.2462, 0.4412], ["S", "18f", 0.048, 0.2308, 0.903]], "relaxed_in": "r²SCAN+rVV10", "starting_structure": "a calculated one from the Materials Project"}, "values": {"conductivity_W_per_m_K": null}, "ground_state": {"method": "r²SCAN+rVV10", "program": "dft", "energy_above_hull_meV_per_atom": 51, "magnetic_order": "none"}, "notes_on_the_results": {"notes": ["The conductivity isn't settled, since the calculation gives its phonons a mean width of 51.5% of their frequencies, counting none as over 100%, which is too wide for the method, whose limit is 8%. That width may be the method's error, since the crystal has stiff bonds, with phonons up to 3152 cm⁻¹, and where such bonds swing, as in a molecular ion, this method can overstate four-phonon scattering. Without four-phonon scattering, whose calculated rates are unsure once they are so high, the mean width would be 5.8%. The fitted force constants give no imaginary phonon.", "The mesh of phonons is too coarse for it. The solution itself came to 2.83 W/(m K), as a mean over directions. That and the figures below may be far off, and count as no values. In our tests, crystals that were too anharmonic mostly came out at 0.4 to 0.9 times their measured conductivities, but CuI at 4 times. The force constants were fitted to the forces in 48 randomly displaced supercells, with Born charges found by perturbation theory with r²SCAN.", "By direction, the solution came to 3.11 W/(m K) in the plane of a and b, and 2.28 along c. These values by direction aren't settled, since the mesh of phonons is too coarse for them.", "The heat capacity is 2.01 MJ/(m³ K). In displacements as large as classical thermal motion's, the cubic forces are 19% of the harmonic ones. The strongest bonds set that figure, which says little of a loosely held atom. Over all the modes, most of which carry little heat, the phonons' widths are on average 51.5% of their frequencies, and would be 5.8% without four-phonon scattering. Four-phonon collisions make 57% of the scattering of those that carry the heat.", "Half of the heat is carried by phonons below 27 cm⁻¹, and nine tenths below 48, in a spectrum that reaches 3152 and whose widest gap runs from 1506 to 3036. Half is carried by free paths of over 3.7 nm, in modes that hold 0.17% of the heat capacity. Half is carried by phonons that are faster than 1.9 km/s, and half by those that live longer than 2.2 ps. These medians follow whichever modes still carry the heat, so more scattering can raise them.", "By frequency, in steps of 10 cm⁻¹ from zero, the shares of the heat are 6, 35, 35, 11, 3, 1, 2, 1 and 1%, with 4% above 90. By branch, counted from the lowest at each wavevector, the first 6 carry 18, 38, 30, 2, 2 and 1%, and the other 156 together 10%.", "These are the 8 modes with the largest shares of the heat on this mesh of 225 wavevectors, each with its number of equivalent wavevectors, its frequency, speed and lifetime, and their joint share: branch 3 at q = (1/5, 0, 0), ×6, 27 cm⁻¹, 3.0 km/s, 2.2 ps, 10.0%; branch 2 at q = (1/5, 0, 0), ×6, 17 cm⁻¹, 2.1 km/s, 3.9 ps, 8.9%; branch 2 at q = (0, 1/5, 1/3), ×6, 17 cm⁻¹, 1.9 km/s, 5.4 ps, 8.1%; branch 3 at q = (0, 0, 1/3), ×2, 13 cm⁻¹, 3.3 km/s, 7.3 ps, 5.7%; branch 3 at q = (1/5, 0, 1/3), ×6, 28 cm⁻¹, 2.7 km/s, 1.7 ps, 5.0%; branch 2 at q = (1/5, 0, 1/3), ×6, 19 cm⁻¹, 2.1 km/s, 2.5 ps, 4.6%; branch 3 at q = (0, 1/5, 1/3), ×6, 30 cm⁻¹, 2.9 km/s, 1.3 ps, 4.4%; branch 1 at q = (0, 0, 1/3), ×2, 7 cm⁻¹, 1.8 km/s, 7.9 ps, 2.9%. The modes nearest Γ also stand for the longer waves that the mesh misses, so their shares, and those of the lowest frequencies, depend on the mesh. The four-phonon rates are sampled at random, so the lifetime and share of a mode that is scattered mostly that way can be far off.", "It would be 5% higher without four-phonon scattering, the same with one isotope of each element, and the same by relaxation times. Tunnelling between modes gives 98% of it, or 2.8 W/(m K), which is left out of the shares of the heat above. In grains of 100 nm, whose walls scatter every phonon, it is 2.83 W/(m K), or 100% as much. That includes 2.8 W/(m K) of tunnelling, which was calculated again with the walls' scattering added to the modes' widths. Of the heat in those grains, tunnelling aside, half is carried below 27 cm⁻¹ and nine tenths below 51, and the lowest three branches carry 85%. Tunnelling isn't calculated again for the mean values without four-phonon scattering and with one isotope of each element, but is held at 2.8 W/(m K).", "By the fitted force constants, the lowest optical mode at Γ is 40 cm⁻¹, moving the atoms mostly perpendicular to c, with 77% of its kinetic energy on Rb and 10% on S; and the lowest mode of the waves that double the cell, at q = (0, 0, 3/2), is 25 cm⁻¹, moving the atoms mostly perpendicular to c, with 42% of its kinetic energy on As, 29% on S (15% on S1 and 14% on S2) and 26% on Bi. Under 40 cm⁻¹ the fit can be off by tens of cm⁻¹, and can hide a weak instability. A mode can be low because its atoms are heavy, so these shares needn't show which atom is held most loosely.", "At 600 K its phonons are strongly damped. Heat then also shifts their frequencies, which is left out, and can change the value by a third or more. The widths and the four-phonon share may be too high, and the conductivity too low, since the crystal has stiff bonds, with phonons up to 3152 cm⁻¹, and where such bonds swing, as in a molecular ion, this method can overstate four-phonon scattering. Hydrogen's zero-point motion is large, and its effect on the force constants is left out. In our test, r²SCAN gave LiH 1.5 times its measured conductivity, and NaH 3 times a pressed pellet's.", "In its harmonic spectrum, by frozen waves, a mode at Γ or on the zone's boundary is too soft, beside the calculation's noise, to be sure of its frequency or that it's real."]}, "run_times": {"this_property": ["Drawing of randomly displaced supercells: 5 s on 4 vCPUs (AMD EPYC).", "r²SCAN+rVV10 single point, 52 runs: from 7 s (162 atoms, 2 k-points) to 1.7 min (270 atoms, 4 k-points) on 16 vCPUs, summing to 25 min.", "r²SCAN DFPT permittivity and Born charges with their ground state (54 atoms, 25 k-points, further k-points of its own for the field's response): 56 s on 16 vCPUs (Intel Xeon).", "phono3py and FourPhonon, phonon Boltzmann transport with three-phonon scattering and randomly sampled four-phonon processes, after a fit of force constants to given forces (54 atoms, 225 three-phonon q-points): 33 min on 16 vCPUs (Intel Xeon).", "Together these used 16 vCPU-hours."]}}